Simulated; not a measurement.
{"formula": "Nd2CuO4", "space_group": "I4/mmm", "property": "the optical frequencies, with the atoms that move in each", "method": {"name": "lattice dynamics at Γ, starting from the crystal as relaxed in BEEF-vdW", "program": "VASP 6.6.1", "run_in": "BEEF-vdW", "as_run": ["VASP calculated the vibrations at Γ from displacements in BEEF-vdW, for the relaxed crystal, in its magnetic order."], "in_general": "The harmonic frequencies at the zone centre of the primitive cell are calculated in the ground state's own method and magnetic order, for a metal or an insulator. They leave out the longitudinal shift, anharmonicity and the rest of the zone, so they can't show that a crystal is stable. Against 15 or more crystals' measurements, r²SCAN's and HSE06's highest frequency was typically 2 or 3% off, more if soft. Our DFT code gives the force constants, or VASP the forces on displaced atoms, from which our own scripts take them. The scripts impose the crystal's symmetry and the acoustic sum rule, and find the modes.", "caveats": ["The ground state's runs didn't search the filling of the open d or f shell, so a state of lower energy, perhaps with a gap, may have been missed.", "Our PAW files hold the 4f electrons of Nd in the core, as those of a trivalent ion, so its 4f moments and levels are left out unless a method treats that shell by name."]}, "notes": ["VASP calculated the vibrations at Γ from displacements in BEEF-vdW, for the relaxed crystal, in its magnetic order."], "values": {"lowest_optical_vibration_at_Γ_in_cm⁻¹": 109, "highest_vibration_at_Γ_without_the_longitudinal_shift_in_cm⁻¹": 483}, "structure": {"cell": {"a": 4.001, "c": 12.372}, "sites": [["Nd", "4e", 0, 0, 0.35], ["Cu", "2a", 0, 0, 0], ["O", "4c", 0, 0.5, 0], ["O", "4d", 0, 0.5, 0.25]], "relaxed_in": "BEEF-vdW", "starting_structure": "a measured one from the Crystallography Open Database"}, "notes_on_the_results": {"notes": ["Optical vibrations at Γ in cm⁻¹, each with the element that has the largest share of its kinetic energy: 109 (×2, 50% Cu), 116 (×2, 100% Nd), 120 (79% Cu), 217 (100% Nd), 233 (86% O), 239 (100% O), 250 (×2, 77% O), 326 (100% O), 330 (×2, 89% O), 452 (×2, 90% O), 483 (97% O), 483 (×2, 100% O).", "Each element's frequency in cm⁻¹, if one of its atoms moved in every primitive cell, all in step, with the other atoms held, as a root mean square over sites and directions: Nd 138, Cu 185 and O 361. The root mean square of all the frequencies at Γ, with the three acoustic ones as zero, is 291 cm⁻¹."]}, "run_times": {"this_calculation": ["VASP, BEEF-vdW forces in one displaced cell for Γ phonons, 9 runs (7 atoms, 864 k-points, spin-polarised): 2.5 to 13 min each on 16 vCPUs, summing to 50 min."]}}